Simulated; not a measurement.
{"material": "amorphous SiO₂/largely crystalline HfO₂ with an oxide layer of 75% B and 25% Nb", "family": "dipole layers between amorphous silica and largely crystalline hafnia", "design": {"dopant": "Nb", "codopant": "B", "share": 75}, "added_cations_1e14_per_cm2": {"B": 5.44, "Nb": 1.81}, "method": "Learned potentials made this structure. NEP89 quenched the two films, and PET-MAD relaxed them, and then, with every mass set to 25 u, melted the middle of the stack at 5000 K, held it at 3200 K for 4.5 ps, cooled it to 1400 K in 9 ps and then to 100 K, and relaxed it. r²SCAN at 500 eV (PAW, Γ point, dipole correction) then relaxed it for up to 12 steps, towards 0.12 eV/Å. Atoms tagged 0 stayed where the potentials put them, and those tagged 2 moved as one body. The undoped stacks' and crystalline oxides' values were calculated beforehand in the DFT code, with the same PAW files. A threshold shift is the vacuum step of a blank, which is the same stack with a layer of HfO₂, less this stack's.", "check_against_measurements": "This method missed its check: for six elements, differences between mean shifts were 0.32 V off, where 0.25 was allowed and predicting no change gives 0.44. That supports a large change's direction, and not its size. The other quantities are unchecked. No measured shift was compared for B. No measured shift was compared for Nb.", "limits": "There is no silicon channel, gate metal or fixed charge, and the layer was put at the interface by hand. The potentials have no explicit long-range electrostatics. PET-MAD's energies favour large dipoles more than r²SCAN's do, so it probably exaggerates differences between layers. The slab's free faces can set its gap. The melt's height is fixed by an assumed volume for each oxide, which the added thickness mostly repeats.", "note": "This is one small glass. Its step scatters from glass to glass by 0.6 to 1.2 V, depending on the layer, so only the mean of many is a prediction. A state's shares are as the DFT code divides it among the atoms, and another division would give other shares.", "zero_of_the_shifts": "The blank only adds HfO₂ to HfO₂, which should shift nothing, yet its vacuum step lies 0.26 ± 0.05 V from that of the stack with no layer, for an unknown cause. So the zero of these shifts is unsure by about that much, and those from the blank were mostly more negative than the measured ones. This layer's mean shift is negative from the blank and positive from the stack with no layer, so the calculation doesn't show which way it moves a threshold.", "threshold_shift_of_all_cells_V": {"mean": -0.099, "standard_error": 0.079, "cells": 126, "mean_from_the_stack_with_no_layer": 0.168}, "r2SCAN": {"vacuum_step_hafnia_less_silica_eV": -2.156, "slab_gap_eV": 3.041, "highest_filled_state_shares": {"O": 0.95, "Si": 0.03, "Hf": 0.0, "Nb": 0.0, "B": 0.02}, "lowest_empty_state_shares": {"O": 0.31, "Si": 0.0, "Hf": 0.07, "Nb": 0.62, "B": 0.0}, "threshold_shift_V": 0.694, "largest_force_left_eV_per_angstrom": 0.077, "dopants": {"B": {"effective_coordination_number": 2.86, "oxygen_bond_angstrom": 1.368, "share_of_its_oxygens_on_Si": 0.36, "share_of_its_oxygens_on_Hf": 0.5}, "Nb": {"effective_coordination_number": 4.96, "oxygen_bond_angstrom": 1.939, "share_of_its_oxygens_on_Si": 0.09, "share_of_its_oxygens_on_Hf": 0.91}}, "Si_O_Si_bridges": 46, "oxygens_on_one_Si": 5, "O_O_bonds": 0}, "structure_from_the_learned_potentials": {"cell_angstrom": [10.5, 10.5, 29.0], "elements": "O Si O O O O O O O O O O O Si Si Si O O Si Si O O O O Si Si O Si Si O Si O Si O O O O Si O Si Si O O O Si O O O O O Si O O O O O O O Si O Si O Si O O Si Si Si Si O O O Hf O O Hf Hf O O O O O O O O O O O O Hf O O O Hf O Hf O O O O O O Hf O Hf O O Hf Hf Hf O O Hf O O O Hf Hf O O O O Hf O Hf Hf O Hf O Hf O Hf O O Hf Hf O O O Hf O O O Hf Nb O O O O O B O O B O Nb O O B B O B B O O O", "tags": "0110011100010000110011011111000110010011100000101001011000011110001100111112112222211121222111121121222111221121222211221121212211222112221112121111111111111111111111", "positions_angstrom": [[9.02, 7.674, 6.114], [8.382, 7.951, 12.054], [3.375, 7.629, 10.881], [6.569, 7.898, 8.724], [5.704, 0.952, 7.766], [7.367, 8.264, 16.426], [7.285, 6.81, 12.484], [2.378, 1.499, 10.097], [7.184, 9.766, 6.176], [5.627, 4.313, 5.548], [6.888, 3.154, 7.433], [1.366, 3.349, 11.506], [9.786, 10.264, 6.074], [10.114, 6.482, 6.452], [3.222, 9.884, 6.394], [6.782, 3.162, 5.805], [5.949, 6.122, 17.752], [3.958, 8.55, 13.398], [4.653, 4.762, 6.814], [9.652, 3.538, 6.089], [5.664, 6.162, 10.407], [0.858, 7.138, 10.633], [3.261, 10.345, 7.946], [5.612, 2.864, 9.815], [6.085, 5.849, 11.929], [2.106, 7.831, 9.847], [1.86, 9.438, 9.773], [0.575, 6.829, 12.201], [9.175, 4.836, 8.711], [6.327, 1.685, 5.314], [5.993, 0.391, 6.242], [7.073, 10.05, 10.164], [4.4, 1.024, 12.784], [0.166, 2.249, 5.947], [3.303, 5.57, 6.39], [10.471, 5.352, 12.412], [5.41, 5.811, 7.78], [2.508, 6.942, 6.806], [5.214, 10.48, 11.843], [6.18, 2.858, 11.356], [7.725, 8.821, 9.393], [2.224, 7.022, 8.399], [3.272, 8.268, 6.314], [9.987, 6.098, 8.044], [8.67, 9.215, 6.605], [1.891, 0.118, 5.773], [8.544, 7.881, 10.446], [4.352, 3.371, 7.65], [7.316, 1.715, 11.274], [10.084, 5.055, 5.642], [0.534, 0.724, 6.477], [9.748, 4.277, 10.131], [1.067, 7.062, 6.095], [2.8, 1.237, 12.627], [6.636, 4.32, 11.892], [8.748, 9.251, 8.226], [8.274, 3.358, 5.233], [9.363, 3.619, 7.672], [5.638, 2.512, 8.239], [4.99, 2.483, 12.426], [6.89, 0.149, 11.719], [4.677, 6.148, 12.71], [10.366, 3.988, 11.594], [4.597, 10.316, 5.674], [0.81, 0.624, 8.106], [6.348, 6.304, 8.98], [1.724, 1.779, 11.566], [3.522, 7.281, 12.474], [2.168, 0.381, 8.996], [7.698, 5.417, 8.975], [6.88, 0.823, 13.435], [2.005, 6.926, 12.982], [9.857, 0.211, 16.199], [3.779, 9.545, 16.717], [7.538, 8.864, 19.937], [2.002, 0.828, 23.334], [2.012, 10.306, 19.666], [0.271, 3.78, 20.104], [3.751, 7.227, 23.766], [3.751, 10.034, 23.707], [7.25, 10.036, 23.714], [7.253, 1.978, 23.765], [3.752, 4.785, 23.712], [7.287, 0.883, 19.919], [7.153, 3.646, 20.032], [0.085, 1.984, 16.389], [8.991, 4.832, 21.758], [9.853, 7.774, 12.742], [9.0, 7.553, 21.951], [9.0, 0.831, 23.337], [5.5, 10.08, 21.753], [6.897, 2.957, 16.429], [2.128, 0.955, 17.899], [5.467, 10.301, 19.647], [0.204, 8.919, 20.136], [2.002, 6.079, 23.339], [0.346, 1.028, 12.074], [3.644, 8.962, 20.079], [8.99, 10.08, 21.753], [9.139, 6.638, 18.165], [7.249, 4.787, 23.72], [5.5, 4.831, 21.758], [5.502, 0.83, 23.338], [5.489, 8.672, 18.435], [5.504, 5.059, 19.619], [7.843, 9.429, 12.436], [3.751, 1.975, 23.764], [0.252, 3.416, 22.239], [0.233, 2.518, 18.294], [2.029, 5.051, 19.622], [1.999, 4.827, 21.756], [5.341, 3.722, 17.985], [3.753, 8.665, 22.236], [2.002, 2.301, 21.947], [5.502, 7.552, 21.953], [1.999, 10.076, 21.751], [3.604, 7.834, 18.115], [9.002, 5.083, 19.675], [0.249, 10.035, 23.704], [0.252, 7.227, 23.764], [5.411, 4.829, 15.859], [0.251, 1.007, 19.696], [0.252, 8.664, 22.235], [3.699, 0.975, 19.891], [7.251, 3.421, 22.242], [9.021, 10.321, 19.59], [7.253, 7.229, 23.767], [3.752, 3.416, 22.238], [3.786, 3.722, 20.064], [7.253, 2.335, 18.384], [0.253, 1.976, 23.764], [9.0, 6.081, 23.342], [5.504, 2.303, 21.953], [7.225, 6.173, 19.862], [7.252, 7.615, 18.316], [5.502, 6.08, 23.342], [9.002, 2.304, 21.95], [0.25, 4.785, 23.71], [3.637, 2.068, 16.275], [3.718, 2.34, 18.349], [3.819, 6.229, 19.482], [2.001, 7.55, 21.949], [5.929, 8.943, 14.684], [7.251, 8.67, 22.239], [0.291, 7.613, 18.618], [9.701, 9.229, 17.81], [9.52, 2.94, 12.543], [7.965, 10.178, 15.243], [5.509, 1.189, 18.177], [9.293, 0.947, 13.903], [7.967, 0.509, 14.078], [1.987, 3.601, 18.201], [1.15, 10.179, 15.526], [4.776, 9.342, 14.116], [9.019, 3.653, 18.256], [2.852, 0.398, 16.028], [1.71, 6.46, 18.045], [8.781, 1.043, 17.888], [5.909, 3.807, 16.62], [7.023, 9.105, 15.473], [4.316, 0.206, 14.283], [9.869, 1.656, 12.808], [5.118, 5.946, 16.608], [1.826, 8.866, 18.228], [0.258, 6.287, 20.045], [4.098, 6.782, 16.462]]}, "structure_after_r2SCAN": {"cell_angstrom": [10.5, 10.5, 29.0], "elements": "O Si O O O O O O O O O O O Si Si Si O O Si Si O O O O Si Si O Si Si O Si O Si O O O O Si O Si Si O O O Si O O O O O Si O O O O O O O Si O Si O Si O O Si Si Si Si O O O Hf O O Hf Hf O O O O O O O O O O O O Hf O O O Hf O Hf O O O O O O Hf O Hf O O Hf Hf Hf O O Hf O O O Hf Hf O O O O Hf O Hf Hf O Hf O Hf O Hf O O Hf Hf O O O Hf O O O Hf Nb O O O O O B O O B O Nb O O B B O B B O O O", "tags": "0110011100010000110011011111000110010011100000101001011000011110001100111112112222211121222111121121222111221121222211221121212211222112221112121111111111111111111111", "positions_angstrom": [[9.02, 7.674, 6.114], [8.373, 7.967, 12.046], [3.383, 7.607, 10.858], [6.569, 7.898, 8.724], [5.704, 0.952, 7.766], [7.614, 8.149, 16.125], [7.276, 6.837, 12.497], [2.371, 1.514, 10.087], [7.184, 9.766, 6.176], [5.627, 4.313, 5.548], [6.888, 3.154, 7.433], [1.386, 3.389, 11.512], [9.786, 10.264, 6.074], [10.114, 6.482, 6.452], [3.222, 9.884, 6.394], [6.782, 3.162, 5.805], [6.231, 6.159, 17.51], [4.018, 8.563, 13.324], [4.653, 4.762, 6.814], [9.652, 3.538, 6.089], [5.673, 6.171, 10.412], [0.859, 7.162, 10.634], [3.261, 10.345, 7.946], [5.627, 2.883, 9.809], [6.089, 5.862, 11.933], [2.111, 7.836, 9.838], [1.873, 9.446, 9.785], [0.581, 6.876, 12.203], [9.175, 4.836, 8.711], [6.327, 1.685, 5.314], [5.993, 0.391, 6.242], [7.109, 10.073, 10.127], [4.436, 1.056, 12.701], [0.166, 2.249, 5.947], [3.303, 5.57, 6.39], [10.491, 5.392, 12.416], [5.41, 5.811, 7.78], [2.508, 6.942, 6.806], [5.24, 10.53, 11.743], [6.223, 2.891, 11.333], [7.728, 8.816, 9.383], [2.224, 7.022, 8.399], [3.272, 8.268, 6.314], [9.987, 6.098, 8.044], [8.67, 9.215, 6.605], [1.891, 0.118, 5.773], [8.532, 7.873, 10.444], [4.352, 3.371, 7.65], [7.363, 1.748, 11.238], [10.084, 5.055, 5.642], [0.534, 0.724, 6.477], [9.761, 4.297, 10.132], [1.067, 7.062, 6.095], [2.831, 1.282, 12.606], [6.673, 4.346, 11.887], [8.748, 9.251, 8.226], [8.274, 3.358, 5.233], [9.363, 3.619, 7.672], [5.638, 2.512, 8.239], [5.025, 2.518, 12.394], [6.919, 0.179, 11.66], [4.667, 6.13, 12.7], [10.387, 4.038, 11.589], [4.597, 10.316, 5.674], [0.81, 0.624, 8.106], [6.348, 6.304, 8.98], [1.74, 1.818, 11.552], [3.532, 7.281, 12.45], [2.168, 0.381, 8.996], [7.698, 5.417, 8.975], [6.895, 0.872, 13.384], [2.011, 6.98, 12.986], [10.038, 0.27, 15.936], [3.949, 9.661, 16.545], [7.778, 8.93, 19.692], [2.282, 0.892, 23.07], [2.277, 10.364, 19.417], [0.546, 3.833, 19.839], [4.031, 7.29, 23.502], [4.031, 10.097, 23.442], [7.53, 10.099, 23.45], [7.532, 2.041, 23.5], [4.031, 4.848, 23.447], [7.562, 0.952, 19.653], [7.431, 3.706, 19.763], [0.394, 1.991, 16.126], [9.271, 4.894, 21.494], [9.848, 7.81, 12.737], [9.28, 7.616, 21.686], [9.28, 0.894, 23.072], [5.78, 10.142, 21.488], [7.165, 2.982, 16.15], [2.335, 1.051, 17.704], [5.746, 10.356, 19.372], [0.459, 8.962, 19.881], [2.281, 6.142, 23.074], [0.364, 1.073, 12.075], [3.924, 9.014, 19.802], [9.27, 10.143, 21.488], [9.409, 6.661, 17.92], [7.529, 4.85, 23.456], [5.78, 4.894, 21.493], [5.782, 0.893, 23.074], [5.771, 8.737, 18.14], [5.781, 5.114, 19.353], [7.84, 9.453, 12.408], [4.031, 2.038, 23.5], [0.532, 3.479, 21.974], [0.524, 2.55, 18.039], [2.306, 5.115, 19.352], [2.279, 4.89, 21.492], [5.621, 3.774, 17.71], [4.033, 8.728, 21.971], [2.282, 2.364, 21.682], [5.781, 7.615, 21.689], [2.278, 10.139, 21.487], [3.857, 7.897, 17.854], [9.278, 5.13, 19.405], [0.529, 10.098, 23.44], [0.532, 7.29, 23.5], [5.705, 4.892, 15.602], [0.505, 1.055, 19.471], [0.532, 8.727, 21.97], [3.975, 1.022, 19.625], [7.531, 3.484, 21.977], [9.287, 10.373, 19.337], [7.533, 7.292, 23.502], [4.032, 3.479, 21.974], [4.073, 3.78, 19.802], [7.535, 2.395, 18.122], [0.533, 2.039, 23.499], [9.28, 6.144, 23.077], [5.784, 2.366, 21.688], [7.5, 6.233, 19.615], [7.527, 7.657, 18.066], [5.782, 6.143, 23.078], [9.281, 2.367, 21.686], [0.53, 4.848, 23.445], [3.822, 2.126, 16.04], [3.995, 2.4, 18.088], [4.094, 6.285, 19.214], [2.281, 7.613, 21.684], [5.997, 8.947, 14.604], [7.531, 8.733, 21.974], [0.545, 7.662, 18.365], [9.893, 9.253, 17.574], [9.531, 2.993, 12.532], [7.977, 10.254, 15.209], [5.784, 1.249, 17.919], [9.304, 1.01, 13.883], [7.956, 0.587, 14.067], [2.262, 3.67, 17.948], [1.315, 10.16, 15.317], [4.851, 9.344, 14.029], [9.305, 3.704, 17.988], [2.988, 0.471, 15.815], [1.976, 6.52, 17.788], [9.078, 1.116, 17.645], [6.198, 3.857, 16.347], [7.139, 9.089, 15.325], [4.397, 0.21, 14.168], [9.886, 1.719, 12.784], [5.41, 6.007, 16.355], [2.061, 8.924, 17.992], [0.536, 6.342, 19.796], [4.396, 6.854, 16.212]]}, "run_times": ["melt and quench of 2 cells with the learned potential PET-MAD, 64 runs (166 atoms): 2,622 to 7,358 s each on 4 vCPUs (AMD EPYC, Intel Xeon).", "r²SCAN relaxation, 128 runs (166 atoms): 108 to 1,376 s each on 16 vCPUs (AMD EPYC, Intel Xeon).", "HSE06 single point, 4 runs (166 atoms): 600 to 848 s each on 16 vCPUs (AMD EPYC, Intel Xeon)."]}